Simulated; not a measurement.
{"formula": "GdV(PO4)2", "space_group": "C2", "property": "band gap", "method": {"name": "HSE06, without phonons or spin–orbit coupling", "program": "dft", "known_error": "In our tests on 44 magnetic insulators of 3d metals, HSE06 missed the measured gap, mostly an edge of absorption, by 0.7 eV on average, and was usually too wide."}, "notes": ["Whether the gap is direct is judged in the zone of the magnetic cell, which is twice as large as the crystal's primitive cell and folds its bands.", "Excitations within a partly filled d shell can absorb light far below this gap.", "HSE06 with spin–orbit coupling isn't set up here for magnets.", "The remaining notes are on the crystal's structure and ground state.", "r²SCAN+U can choose the wrong magnetic order, or give one to a crystal that really has none."], "caution": "The crystal's structure or ground state is in some doubt; see the notes after the results.", "values": {"band_gap_eV": 3.48, "gap_type": "indirect, but nearly direct", "least_direct_gap_eV": 3.5, "band_gap_with_spin_orbit_eV": null, "sizes_of_the_largest_moments_within_atomic_spheres_μB": {"Gd": 6.89, "V": 1.51}}, "structure": {"cell": {"a": 7.796, "b": 5.219, "c": 7.044, "beta": 92.73}, "sites": [["Gd", "2a", 0, 0, 0], ["V", "2b", 0, 0.9511, 0.5], ["P", "4c", 0.134, 0.4455, 0.2704], ["O", "4c", 0.0047, 0.2206, 0.2905], ["O", "4c", 0.0406, 0.7072, 0.2652], ["O", "4c", 0.2118, 0.3939, 0.0776], ["O", "4c", 0.2418, 0.9378, 0.5578]], "relaxed_in": "r²SCAN+U (U = 1 eV on V)", "starting_structure": "a calculated one from the Alexandria database"}, "ground_state": {"method": "r²SCAN+U", "program": "dft", "energy_above_hull_meV_per_atom": 32, "band_gap_eV": 1.77, "magnetic_order": "antiferromagnetic", "kind_of_order_is_decided_in_this_method": false}, "notes_on_the_results": {"notes": ["The remaining notes are on the crystal's structure and ground state.", "The magnetic order is undecided, since the lowest states are too close to rank with confidence.", "The gap depends on the order: in r²SCAN+U and on the same k-points, another state, with a net moment of 5.0 μB per formula unit, has a gap that is 0.05 eV narrower."]}, "run_times": {"this_property": ["HSE06 single point with band energies (24 atoms, 30 k-points, bands at 8 k-points, spin-polarised): 1.9 min on 16 vCPUs (Intel Xeon)."]}}